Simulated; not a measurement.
{"material": "amorphous Ti₀.₆Sc₀.₄O₁.₈ on monolayer WS₂", "family": "amorphous insulators on monolayer channels", "design": {"channel": "WS2", "host": "Ti", "guest": "Sc", "share": 0.4, "nitrogen": 0}, "what": "one cell of amorphous Ti₀.₆Sc₀.₄O₁.₈", "formula": "Sc16Ti24O72", "method": "Quenched from the melt with the learned potential PET-MAD, which also gave the vibrations, and relaxed with its cell in r²SCAN (our DFT code). The gap with vibrations is from one snapshot, so its difference from the gap at rest is noisy. A gap is at Γ. It passes over one filled level for every 20 anions, and up to as many empty ones that are spread over fewer than ten atoms. The optical permittivity is from r²SCAN in VASP.", "check_against_measurements": {"summary": "This method failed its check, against 20 barriers for holes by photoemission on MoS₂ and WS₂ of one or more layers. A change of insulator was 1.31 eV off (root mean square), where 0.5 was allowed and predicting no change gives 1.28. The values were 1.0 eV off, and the worst, one each of TiO₂ and ZnO, 2.5 eV. Three changes of channel on silica were 0.95 eV off, against 0.57. Six conduction edges by internal photoemission were from 0.4 eV too low to 1.4 eV too high. These figures are from before hydrogen was tethered to the anions in the melt. The channel's gap, which the barrier for electrons subtracts, is unchecked, as are the density, the permittivity and the bonds.", "properties": {}}, "caveats": ["By our own rule, a cell is partly crystallised if its cations' strongest Bragg peak is over half a perfect crystal's. Glassy ones have 0.15 to 0.4 of it, and some lie between.", "The hybrid's gaps of these glasses can miss those of real films by about 2 eV either way. Silica's is 9.9 eV against a measured 8.9 (Afanas'ev and Stesmans, 2000)."], "quench_ps": 14.4, "partly_crystallised": false, "density_g_cm3": 3.671, "optical_permittivity_zz": 4.644, "gap_ev": {"r2scan": 3.408, "hse06": 4.574, "dielectric_dependent_pbe0": 5.003, "dielectric_dependent_pbe0_with_vibrations": 4.679}, "cations": {"Sc": {"anions_around": 6.375, "median_bond_angstrom": 2.135}, "Ti": {"anions_around": 5.458, "median_bond_angstrom": 1.926}}, "largest_force_left_ev_angstrom": 0.051, "structure_from_learned_potential": {"lattice_angstrom": [[11.141, 0.0, 0.0], [0.0, 11.141, 0.0], [0.0, 0.0, 11.141]], "sites_fractional": [["O", 0.4344, 0.5055, 0.9914], ["O", 0.043, 0.4685, 0.4927], ["O", 0.1904, 0.1312, 0.1729], ["Ti", 0.8832, 0.6894, 0.7236], ["Sc", 0.5987, 0.1102, 0.8867], ["O", 0.5073, 0.3921, 0.1862], ["O", 0.6304, 0.1546, 0.7027], ["Ti", 0.923, 0.3973, 0.3556], ["Sc", 0.3985, 0.3179, 0.0522], ["O", 0.3209, 0.9665, 0.3223], ["Sc", 0.4938, 0.3543, 0.3668], ["O", 0.6383, 0.8347, 0.4545], ["O", 0.43, 0.1636, 0.1451], ["Sc", 0.2091, 0.3693, 0.4599], ["Sc", 0.6764, 0.3076, 0.1396], ["Sc", 0.598, 0.4576, 0.8969], ["Ti", 0.3685, 0.9067, 0.8517], ["O", 0.9543, 0.1211, 0.1693], ["Ti", 0.5062, 0.5021, 0.581], ["O", 0.7823, 0.0453, 0.4233], ["O", 0.6426, 0.5999, 0.5749], ["O", 0.3719, 0.4586, 0.4989], ["Ti", 0.4996, 0.9073, 0.4077], ["Ti", 0.3223, 0.6473, 0.325], ["O", 0.4293, 0.6625, 0.6414], ["O", 0.686, 0.4886, 0.0549], ["O", 0.8062, 0.2831, 0.0064], ["Sc", 0.2838, 0.5731, 0.6993], ["O", 0.037, 0.1807, 0.9631], ["O", 0.235, 0.6031, 0.8699], ["O", 0.206, 0.4086, 0.6621], ["O", 0.923, 0.2303, 0.3841], ["O", 0.9883, 0.8353, 0.3602], ["O", 0.6973, 0.3869, 0.7646], ["O", 0.0881, 0.0614, 0.3877], ["Ti", 0.0804, 0.576, 0.9386], ["Ti", 0.6491, 0.8922, 0.1339], ["O", 0.9952, 0.5436, 0.2786], ["O", 0.4138, 0.7644, 0.9455], ["O", 0.2139, 0.656, 0.5546], ["O", 0.5525, 0.2761, 0.9583], ["Sc", 0.0383, 0.6588, 0.4476], ["O", 0.3967, 0.6568, 0.1806], ["O", 0.6406, 0.2518, 0.3212], ["O", 0.1858, 0.7307, 0.3262], ["O", 0.4343, 0.4409, 0.7355], ["Ti", 0.3147, 0.7919, 0.5683], ["Ti", 0.3213, 0.3153, 0.7334], ["O", 0.2696, 0.2791, 0.8872], ["O", 0.3302, 0.2532, 0.3631], ["Ti", 0.6697, 0.0924, 0.3227], ["O", 0.5602, 0.9578, 0.2548], ["O", 0.2469, 0.4989, 0.313], ["O", 0.0131, 0.4586, 0.0533], ["O", 0.4492, 0.9088, 0.5777], ["Sc", 0.5942, 0.7691, 0.6299], ["Sc", 0.8335, 0.8697, 0.4831], ["O", 0.1075, 0.905, 0.1775], ["Sc", 0.5711, 0.5721, 0.1819], ["O", 0.0042, 0.7464, 0.6224], ["O", 0.2179, 0.3681, 0.0892], ["Ti", 0.1297, 0.4808, 0.19], ["O", 0.5798, 0.3526, 0.5449], ["O", 0.6136, 0.7395, 0.0861], ["O", 0.8876, 0.5381, 0.6874], ["O", 0.9552, 0.9932, 0.5823], ["O", 0.4056, 0.7581, 0.42], ["O", 0.0202, 0.9399, 0.8243], ["O", 0.2602, 0.9616, 0.9533], ["O", 0.7976, 0.4399, 0.4554], ["Ti", 0.1559, 0.9093, 0.3395], ["Ti", 0.7248, 0.5818, 0.4239], ["Ti", 0.8728, 0.9256, 0.8859], ["Ti", 0.9616, 0.1495, 0.5265], ["O", 0.0904, 0.2377, 0.5627], ["O", 0.789, 0.8823, 0.2189], ["Sc", 0.0855, 0.8983, 0.6649], ["Ti", 0.8504, 0.1404, 0.0362], ["O", 0.1935, 0.8893, 0.5124], ["Sc", 0.1125, 0.0189, 0.0328], ["O", 0.7834, 0.788, 0.8786], ["Sc", 0.0022, 0.3966, 0.6571], ["O", 0.354, 0.2053, 0.6267], ["O", 0.7324, 0.6071, 0.2575], ["O", 0.9292, 0.9449, 0.0371], ["Sc", 0.8495, 0.5426, 0.1343], ["Ti", 0.0545, 0.1737, 0.2741], ["O", 0.5476, 0.8534, 0.7834], ["Ti", 0.704, 0.2925, 0.6447], ["O", 0.6103, 0.9514, 0.9878], ["O", 0.7174, 0.1162, 0.1455], ["O", 0.4412, 0.054, 0.8105], ["O", 0.9892, 0.6755, 0.8615], ["O", 0.0933, 0.3373, 0.2936], ["O", 0.1814, 0.6121, 0.0846], ["O", 0.5341, 0.0728, 0.4423], ["Ti", 0.3312, 0.1237, 0.2596], ["O", 0.8511, 0.6811, 0.453], ["O", 0.9362, 0.7026, 0.1085], ["O", 0.7747, 0.8032, 0.6493], ["Ti", 0.3394, 0.6343, 0.0113], ["Ti", 0.1159, 0.3197, 0.9599], ["Sc", 0.482, 0.0841, 0.6252], ["O", 0.7898, 0.0694, 0.888], ["O", 0.5483, 0.5343, 0.3734], ["O", 0.2691, 0.8454, 0.7292], ["Ti", 0.6105, 0.7675, 0.9077], ["O", 0.0651, 0.4261, 0.8419], ["O", 0.6127, 0.6263, 0.836], ["O", 0.87, 0.2569, 0.6264], ["O", 0.8322, 0.3816, 0.2222], ["Ti", 0.9443, 0.8382, 0.1849]]}, "structure_after_r2scan": {"lattice_angstrom": [[10.836, 0.159, -0.25], [0.159, 11.106, -0.073], [-0.25, -0.073, 11.358]], "sites_fractional": [["O", 0.429, 0.5152, 0.9958], ["O", 0.0559, 0.4647, 0.4874], ["O", 0.2041, 0.1267, 0.1997], ["Ti", 0.9128, 0.7061, 0.7097], ["Sc", 0.5922, 0.1087, 0.8822], ["O", 0.5107, 0.3903, 0.1804], ["O", 0.6345, 0.1505, 0.6966], ["Ti", 0.9242, 0.4036, 0.3565], ["Sc", 0.3969, 0.3078, 0.0583], ["O", 0.3315, 0.9546, 0.3292], ["Sc", 0.5008, 0.3671, 0.3625], ["O", 0.6493, 0.8162, 0.4544], ["O", 0.4385, 0.1599, 0.158], ["Sc", 0.2288, 0.3631, 0.4764], ["Sc", 0.6822, 0.3045, 0.1389], ["Sc", 0.5912, 0.4511, 0.8971], ["Ti", 0.3739, 0.9287, 0.8578], ["O", 0.963, 0.1111, 0.1683], ["Ti", 0.5276, 0.4863, 0.6162], ["O", 0.7851, 0.0344, 0.41], ["O", 0.6321, 0.5957, 0.5626], ["O", 0.3924, 0.4617, 0.518], ["Ti", 0.5021, 0.9014, 0.4031], ["Ti", 0.3539, 0.6345, 0.3265], ["O", 0.4333, 0.667, 0.6609], ["O", 0.6849, 0.4866, 0.05], ["O", 0.7991, 0.2716, 0.9964], ["Sc", 0.289, 0.5791, 0.7179], ["O", 0.0359, 0.1736, 0.9681], ["O", 0.2078, 0.614, 0.8724], ["O", 0.2092, 0.4165, 0.6734], ["O", 0.9231, 0.236, 0.3848], ["O", 0.9879, 0.8411, 0.351], ["O", 0.6692, 0.4024, 0.7395], ["O", 0.087, 0.0629, 0.3974], ["Ti", 0.058, 0.572, 0.9443], ["Ti", 0.6374, 0.8954, 0.1104], ["O", 0.9984, 0.5428, 0.2777], ["O", 0.3959, 0.7646, 0.9337], ["O", 0.2105, 0.6614, 0.5794], ["O", 0.5441, 0.2746, 0.9536], ["Sc", 0.0512, 0.6521, 0.4479], ["O", 0.3837, 0.6699, 0.1765], ["O", 0.6434, 0.2488, 0.3152], ["O", 0.1948, 0.7232, 0.3492], ["O", 0.4321, 0.4387, 0.7589], ["Ti", 0.322, 0.7889, 0.576], ["Ti", 0.3219, 0.3121, 0.7438], ["O", 0.2629, 0.2783, 0.8903], ["O", 0.348, 0.2587, 0.3702], ["Ti", 0.6707, 0.0874, 0.3075], ["O", 0.5686, 0.9451, 0.2522], ["O", 0.2632, 0.4946, 0.314], ["O", 0.0073, 0.4505, 0.0553], ["O", 0.4638, 0.912, 0.5735], ["Sc", 0.5946, 0.7677, 0.632], ["Sc", 0.8475, 0.8702, 0.4841], ["O", 0.1228, 0.8956, 0.1836], ["Sc", 0.5592, 0.5737, 0.1629], ["O", 0.003, 0.7721, 0.5883], ["O", 0.216, 0.354, 0.0944], ["Ti", 0.1352, 0.4713, 0.1969], ["O", 0.5946, 0.3452, 0.5317], ["O", 0.5854, 0.7447, 0.0851], ["O", 0.9188, 0.5546, 0.6618], ["O", 0.9552, 0.0081, 0.5905], ["O", 0.4132, 0.7538, 0.4349], ["O", 0.987, 0.8615, 0.7941], ["O", 0.2566, 0.9841, 0.9486], ["O", 0.7908, 0.4623, 0.4327], ["Ti", 0.1617, 0.8918, 0.3472], ["Ti", 0.7165, 0.6111, 0.4122], ["Ti", 0.8639, 0.8993, 0.8948], ["Ti", 0.9759, 0.1528, 0.5208], ["O", 0.1045, 0.2396, 0.5681], ["O", 0.7916, 0.8885, 0.1857], ["Sc", 0.0937, 0.9089, 0.6653], ["Ti", 0.8553, 0.1308, 0.0308], ["O", 0.1992, 0.8943, 0.5176], ["Sc", 0.1281, 0.0263, 0.0609], ["O", 0.7403, 0.8166, 0.949], ["Sc", 0.0116, 0.4008, 0.6542], ["O", 0.3532, 0.2257, 0.6147], ["O", 0.7223, 0.6136, 0.2492], ["O", 0.9578, 0.9396, 0.0233], ["Sc", 0.8476, 0.5448, 0.1352], ["Ti", 0.0575, 0.1719, 0.2823], ["O", 0.546, 0.8555, 0.785], ["Ti", 0.7074, 0.284, 0.6416], ["O", 0.5432, 0.9698, 0.9858], ["O", 0.7172, 0.1135, 0.1375], ["O", 0.4322, 0.0727, 0.79], ["O", 0.9391, 0.6584, 0.8745], ["O", 0.1006, 0.3345, 0.2973], ["O", 0.1748, 0.6001, 0.0859], ["O", 0.5238, 0.0724, 0.4254], ["Ti", 0.3578, 0.1183, 0.2805], ["O", 0.8562, 0.6872, 0.4425], ["O", 0.9433, 0.6982, 0.1072], ["O", 0.7754, 0.7972, 0.6715], ["Ti", 0.3226, 0.6408, 0.0116], ["Ti", 0.1073, 0.3169, 0.9632], ["Sc", 0.4786, 0.0909, 0.6116], ["O", 0.7831, 0.0499, 0.8929], ["O", 0.5179, 0.5566, 0.3422], ["O", 0.278, 0.8664, 0.7298], ["Ti", 0.5805, 0.756, 0.907], ["O", 0.0516, 0.4229, 0.8451], ["O", 0.6113, 0.6194, 0.8338], ["O", 0.8759, 0.2677, 0.6209], ["O", 0.836, 0.3816, 0.216], ["Ti", 0.9513, 0.8386, 0.1776]]}, "run_times": ["r²SCAN and HSE06 on the channel in our DFT code, 2 runs (3 to 12 atoms): 22 to 28 s each on 16 vCPUs (AMD EPYC, Intel Xeon).", "melt, quench and vibrations of the glass with PET-MAD, 6 runs (112 atoms): 1,436 to 2,249 s each on 4 vCPUs (AMD EPYC, Intel Xeon).", "r²SCAN relaxation of the glass in our DFT code, 6 runs (112 atoms): 162 to 376 s each on 16 vCPUs (AMD EPYC, Intel Xeon).", "levels of the glass in our DFT code, once with HSE06 and twice with dielectric-dependent PBE0, 6 runs (112 atoms): 349 to 673 s each on 16 vCPUs (AMD EPYC, Intel Xeon).", "melt and quench of the film with PET-MAD, 16 runs (124 atoms): 1,989 to 2,573 s each on 4 vCPUs (AMD EPYC).", "relaxation of the sheet on the film with PET-MAD and D3, 16 runs (160 atoms): 402 to 742 s each on 4 vCPUs (AMD EPYC).", "r²SCAN+rVV10 relaxation of the stack in our DFT code, 16 runs (160 atoms): 51 to 169 s each on 16 vCPUs (AMD EPYC, Intel Xeon)."]}